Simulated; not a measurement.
{"formula": "CaY3Fe", "space_group": "Pm-3m", "property": "electric field gradients and quadrupole couplings", "method": {"name": "r²SCAN", "program": "dft", "known_error": "In our tests on 74 crystals, none a known magnet or with a U, 83 quadrupole couplings lay typically 10% from the measured ones, but small ones can be far off, and in four salts with nearly degenerate d orbitals Fe's Mössbauer splittings were mostly 1.6 to 3 times too large."}, "notes": ["The gradients are for atoms at rest. Vzz is the tensor's principal value of largest size.", "The gradients are those of the magnetic state, whose order, uneven filling of the orbitals or slight distortion can give a site a gradient or an asymmetry that the structure's symmetry forbids. Where it makes a site's atoms differ, the largest is given.", "The remaining notes are on the crystal's structure and ground state.", "r²SCAN puts the magnetic metals Cr, Fe and Co too low in energy beside many of their compounds, so one that has been made can seem unstable, most of all where that element is among its competing phases.", "r²SCAN can give a metal moments that are too large, or that the real one lacks, and can choose the wrong order."], "values": {"sites": {"Ca": {"Vzz_1e21_V_per_m2": 0.0}, "Y": {"Vzz_1e21_V_per_m2": -8.44, "asymmetry": 0.0, "Vzz_axis": "along ⟨100⟩ (towards a neighbouring Fe)"}, "Fe": {"Vzz_1e21_V_per_m2": 0.0}}}, "structure": {"cell": {"a": 5.403}, "sites": [["Ca", "1a", 0, 0, 0], ["Y", "3c", 0, 0.5, 0.5], ["Fe", "1b", 0.5, 0.5, 0.5]], "relaxed_in": "r²SCAN", "starting_structure": "a calculated one from the Alexandria database"}, "ground_state": {"method": "r²SCAN", "program": "dft", "energy_above_hull_meV_per_atom": 169, "magnetic_order": "ferrimagnetic"}, "notes_on_the_results": {"notes": ["Among the atoms of Y, Vzz lies along 3 different directions."]}, "run_times": {"this_property": ["r²SCAN single point with electric field gradients (5 atoms, 2,916 k-points, spin-polarised): 13 s on 16 vCPUs (AMD EPYC).", "r²SCAN single point with electric field gradients (5 atoms, 1,372 k-points, spin-polarised): 45 s on 4 vCPUs (Intel Xeon).", "Together these used 6.5 vCPU-minutes."]}}